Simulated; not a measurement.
{"formula": "Eu3Sb5O12", "space_group": "I-43m", "property": "band gap and magnetic moments under pressure", "method": {"name": "r²SCAN, from cells of slightly less and more volume with the shape and atoms relaxed, at 0 K", "program": "dft", "known_error": "In our tests of r²SCAN on nine mostly stiff crystals without moments, the gap's dE/d ln V was on average 1.0 eV from the measured one and its dE/dP 7 meV per GPa, though a soft crystal's error per GPa can be many times that, and those tests say nothing of a magnet's slopes."}, "notes": ["The slopes leave out spin–orbit coupling, which can change them.", "The remaining notes are on the crystal's structure and ground state.", "r²SCAN puts Eu's filled 4f levels too high, which narrows the gap of a compound of divalent Eu or closes it, and its volume can be 5% too small. It also binds trivalent Eu too weakly, by about 0.6 eV for each Eu atom beyond its usual error, in our test against measurement.", "Beside the open 4f shell of trivalent Ce, Eu or Yb, the gap in r²SCAN usually opens at the 4f levels, and was 4 to 8 times too narrow in our tests on five oxides.", "r²SCAN can choose the wrong magnetic order, or give one to a crystal that really has none."], "caution": "Some of these results are doubtful; see the notes after them.", "structure": {"cell": {"a": 10.908}, "sites": [["Eu", "12d", 0.25, 0.5, 0], ["Sb", "8c", 0.245, 0.245, 0.245], ["Sb", "12e", 0.2801, 0, 0], ["O", "24g", 0.0995, 0.0995, 0.392], ["O", "24g", 0.1381, 0.1381, 0.664]], "relaxed_in": "r²SCAN", "starting_structure": "a calculated one from the Materials Project"}, "values": {"gap_slope_with_pressure_meV_per_GPa": 14.7, "gap_slope_with_log_volume_eV": -0.95, "least_direct_gap_slope_with_log_volume_eV": -0.97, "log_moment_slope_with_log_volume": 0.11, "hydrostatic_bulk_modulus_GPa": 64.7}, "ground_state": {"method": "r²SCAN", "program": "dft", "energy_above_hull_meV_per_atom": 14, "band_gap_eV": 0.17, "band_gap_with_spin_orbit_eV": 0.2, "magnetic_order": "ferromagnetic", "kind_of_order_is_decided_in_this_method": false}, "notes_on_the_results": {"notes": ["With 1% less and more volume (steps of 0.01 in ln V), and the shape and atoms relaxed, in the same magnetic order, the pressure changes by +0.66 and −0.63 GPa, which is a bulk modulus of 64.7 GPa.", "The r²SCAN gap changes by +9 meV when squeezed and by −10 meV when stretched, so dE/d ln V is −0.95 eV and dE/dP is 14.7 meV per GPa.", "The least direct gap changes by +9 meV when squeezed and by −10 meV when stretched, so its dE/d ln V is −0.97 eV and its dE/dP is 15.0 meV per GPa.", "The integral of the spin density's size, which is 0.95 μB per atom, changes by −0.10% when squeezed and by +0.11% when stretched, so d ln m/d ln V is 0.11. The net moment doesn't change.", "A slope of under 1 eV in the volume is within the method's error, so even its sign is unsure.", "The remaining notes are on the crystal's structure and ground state.", "Its Eu has a moment of about 6 μB, which marks it as trivalent, or nearly so. The real trivalent ion has no moment in its ground state, since its orbital moment, which is left out here, cancels its spin. r²SCAN also puts its one empty majority-spin 4f level at or just above the Fermi level, which closes any real gap or makes it far too narrow.", "The magnetic order is undecided, since the lowest states are too close to rank with confidence.", "The ground state's band edges weren't searched for again with spin–orbit coupling, so its gap with that may be too wide."]}, "run_times": {"this_property": ["r²SCAN relaxation in a fixed cell, 3 runs (40 atoms, 4×4×4 k-mesh, spin-polarised): from 51 s (3 steps) to 1.7 min (5 steps) on 16 vCPUs, summing to 3.8 min.", "r²SCAN single point with band energies, 3 runs (40 atoms, 4×4×4 k-mesh, bands at 20 k-points, spin-polarised): 47 to 60 s each on 16 vCPUs, summing to 2.7 min.", "Together these used 1.7 vCPU-hours."]}}